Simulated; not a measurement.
{"formula": "YAgP2Se6", "space_group": "P-31c", "property": "relaxed structure and formation energy", "method": {"name": "r²SCAN+rVV10", "program": "dft", "known_error": "On layered crystals in our tests, it missed measured formation enthalpies by 0.08 eV per atom and volumes by 1.9% on average. Its competing phases and elements may have used one too. Put on one zero, their energies agreed within 0.13 meV per atom in nine of ten, but about one magnetic run in fifty ended in another state."}, "notes": ["A learned potential took the relaxation's first steps, and DFT finished it. No distortion of lower symmetry was looked for, except any that an order of spins or orbitals brings, so the crystal may be unstable against one.", "The hull is built from a list of measured and predicted phases of these elements, in the same method. Most of those were relaxed by a learned potential and then loosely by DFT, which in a few left the potential's cell as it was.", "In our tests the cohesive energies of 22 transition metals missed by 0.4 eV per atom on average, and a compound carries its elements' errors in proportion.", "Through its 6 Se, Ag shares edges with 3 Y, and corners with 6 P. Through its 6 Se, Y shares edges with 3 Ag, and corners with 6 P. Through its 3 Se, P shares corners with 3 Ag and 3 Y.", "Our list of phases has no other structure of this formula, so none was compared.", "r²SCAN+rVV10 puts Cu's and Ag's filled d levels too high, so such a compound's gap is typically 0.6 to 1.1 eV too narrow, and can close."], "values": {"formation_energy_eV_per_atom": -0.667, "energy_above_hull_meV_per_atom": 0, "cohesive_energy_eV_per_atom": 3.75, "band_gap_eV": 1.83, "gap_is_direct": false, "least_direct_gap_eV": 1.95, "density_g_per_cm3": 4.77, "volume_Å3_per_atom": 25.48, "magnetic_order": "none", "dimensions_of_bonding": 2, "is_polar": false, "nearest_neighbours_Å": {"P–Se": 2.19, "Y–Se": 2.86, "Ag–Se": 2.9}, "neighbours": {"Ag": "6 Se at 2.90 Å [AgSe₆ octahedron, angles 86 to 96°]", "Y": "6 Se at 2.86 Å [YSe₆ octahedron, angles 85 to 98°]", "P": "3 Se at 2.19 Å and 1 P at 2.26 Å", "Se": "1 P at 2.19 Å, 1 Y at 2.86 Å and 1 Ag at 2.90 Å"}, "shortest_distances_of_other_pairs_Å": {"Ag–Y": 3.81}, "lowest_mixture_of_other_formulas": [{"formula": "YPSe4", "space_group": "P2_1/c", "share_of_atoms": 0.6, "formation_energy_eV_per_atom": -0.992, "structure_is_by_analogy": true}, {"formula": "Ag2PSe3", "space_group": "P2_12_12_1", "share_of_atoms": 0.3, "formation_energy_eV_per_atom": -0.162, "structure_is_from": "the Materials Project"}, {"formula": "PSe", "space_group": "P2_1/c", "share_of_atoms": 0.1, "formation_energy_eV_per_atom": -0.082, "structure_is_from": "the Materials Project"}], "energy_above_that_mixture_meV_per_atom": -15}, "structure": {"cell": {"a": 6.601, "c": 13.504}, "sites": [["Ag", "2c", "1/3", "2/3", 0.25], ["Y", "2a", 0, 0, 0.25], ["P", "4f", "1/3", "2/3", 0.6663], ["Se", "12i", 0.0195, 0.3477, 0.6173]], "relaxed_in": "r²SCAN+rVV10", "before_relaxation": {"source": "a guess, made by putting other elements into another crystal's structure, and relaxing or resizing it with learned potentials", "space_group": "P-31c", "cell": {"a": 6.618, "c": 14.31}, "sites": [["Ag", "2c", "1/3", "2/3", 0.25], ["Y", "2a", 0, 0, 0.25], ["P", "4f", "1/3", "2/3", 0.6702], ["Se", "12i", 0.0189, 0.3491, 0.6248]]}}, "notes_on_the_results": {"notes": ["The strongest bonds, judged by their lengths, form layers, and the shortest contact between those is Se–Se at 3.83 Å.", "The formation energy is relative to fcc Ag, hcp Y (ferromagnetic in r²SCAN+rVV10, unlike the real metal; the moments lower that metal by about 40 meV per Y atom), black P (measured enthalpies usually start from red P or else from white P, which lies higher) and trigonal Se.", "No moments survive from a start with parallel spins.", "The band gap is indirect, from a point near k = (0.2, 0.2, 0.18) to a point near k = (0.64, −0.31, 0.12). At their nearest, the two edges' k-points lie 0.27 Å⁻¹ apart. The least direct gap lies at a point near k = (0.62, −0.29, 0.33). Here k is in the reciprocal axes of the conventional cell."]}, "run_times": {"relaxation_and_ground_state": ["The learned potential PET-MAD, first guess at the structure, which DFT may not use (20 atoms): 10 s on 4 vCPUs (Intel Xeon).", "r²SCAN+rVV10 single point (20 atoms, 32 k-points, spin-polarised): 7 s on 16 vCPUs (AMD EPYC).", "r²SCAN+rVV10 relaxation, 2 runs (20 atoms): 17 s (108 k-points, 2 steps) and 18 s (32 k-points, 8 steps) on 16 vCPUs (AMD EPYC).", "r²SCAN+rVV10 single point with band energies, 4 runs (20 atoms, 32 k-points): from 13 s (bands at 36 k-points) to 28 s (bands at 40 k-points) on 16 vCPUs (AMD EPYC), summing to 67 s.", "Together these used 30 vCPU-minutes."]}}